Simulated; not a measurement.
{"film": "amorphous InGaZnO₄ (cooled at 3 K/ps)", "defect": "one added H", "series": "Added H atoms in amorphous InGaZnO₄ (cooled at 3 K/ps), from site to site", "method": "Plane-wave PAW DFT in our DFT code, at the one k-point (¼, ¼, ¼) and at the film's own fixed lattice. r²SCAN found the structures, with the middle of a smooth cutoff at 330 eV in the searches and then at 540 eV. HSE06, DD-PBE0 and HISS are single points at those structures, at 510 eV. DD-PBE0 has 1/ε∞ = 0.275 of exact exchange, by the film's calculated ε∞, and HISS is a double range-separated hybrid. An even number of electrons was relaxed without spin, and then tested for a lower magnetic state in r²SCAN, but in the hybrids only at saddles with a narrow gap. \"HSE06, relaxed\" is no single point, but has each structure converged again in HSE06. At each charge DFT relaxed starting structures about the site, and for a full shell that stayed there a learned potential proposed more. The lowest form at the site was taken, which needn't be the lowest in the cell. Where hops were searched, it then settled, step by step, into any lower minimum that it reaches with its electrons kept, either over less than 0.2 eV or, if that minimum is no hop away, by a way no higher than its lowest hop. Values are for the settled form unless they say otherwise. H was searched throughout one sphere, of radius 3.5 Å about an O, so its forms lie at different places. At +1 it's a hydroxyl. At −1 it was searched as H⁻ on metal, and separately as a hydroxyl beside two electrons that metals trap within 4.2 Å of the H, and a level takes the lower of those in each method unless it says otherwise. That second search mostly began by drawing two metals together as the O between them made way. It had no learned potential, hops or settling, so how fast its form arises is unknown, and charge 0 wasn't started from it. A formation energy has the Fermi level at the conduction edge, counts O from ½O₂ and H from ½H₂ at rest, and has Kumagai and Oba's correction for a charge's images. A level (q/q′) is the Fermi level at which those charges tie. Levels are counted from the same method's conduction edge in the perfect cell, with its atoms at rest, so a negative one is in the gap and a positive one in the band. That edge is at Γ, from a 2×2×2 mesh. Electrons that spread over more than a quarter of the atoms are the band's, and give no value. Atoms' shares and charges, lengths and harmonic wavenumbers are r²SCAN's. A free energy adds the ideal gas and three modes for each atom that comes or goes, and no other change in the film's vibrations or edges. To see whether the glass itself had relaxed, each full shell's form was undone, with any missing O put back in the best of up to 25 holes. A form one hop away wasn't, and may include such a gain. It's the end of one of the lowest few hops, and others may end lower. In, Ga and Zn count as bonded to O within 2.65, 2.35 and 2.5 Å, and to H within 2.45, 2.2 and 2.25. A bond to O is broken or made if it passes that by 0.15 Å on both sides. Coordinates are in Å from the O, the vacant site, the H or the middle of two H.", "film's_making": "The film is modelled by 8 cubic, periodic and stoichiometric cells of 168 atoms, with no surface and no hydrogen of their own. A learned potential cooled each from a melt, at 3 K/ps from 1,900 to 700 K, at no pressure. r²SCAN relaxed the cells to zero pressure, though a cube keeps a shear stress of about 1 GPa, and aged them: it put a vacancy (neutral, and +2) or a proton at each O, or a hydride beside each metal atom, relaxed, undid that and relaxed again, and kept any form that was over 0.04 eV lower with no O–O or metal–metal bond. A wider search can still find lower ones. A sputtered or ALD film isn't made so, and its structure may differ.", "known_errors": "At 34 sites r²SCAN's search was repeated with twice the effort and another seed. Of their 60 forms, 49 kept their energy within 0.05 eV. Seven came out lower, by up to 0.4 eV (about 30% of r²SCAN's gap), and four higher, by up to 0.75. Forms in five compositions were relaxed again in cells eight times as large, in r²SCAN at the lower cutoff and with no new search. Some bare vacancies then gave their electrons to the band, and fell by 0.4 to 1.5 eV (30% of r²SCAN's gap or more), so the small cell can hold forms that a film wouldn't. They were all three neutral ones whose filled level lay within 0.3 eV of the conduction edge, three of 13 from there to 0.7, and seven of nine at +1 within 0.6, but none of 13 deeper forms. With electrons kept at the defect, 39 levels moved by 0.05 eV (root mean square; 4% of that gap), and 81 formation energies by 0.06, but 20 others, in which more than five atoms move over 0.5 Å, by 0.18 (15%). At the same structures, 16 r²SCAN levels differed in VASP by 0.04 eV, and 40 formation energies by 0.07 (root mean squares; 3 and 5% of the gap). From each method's conduction edge, 29 levels lay on average 0.57 eV higher in r²SCAN than in the RPA with G₀W₀'s edge, and 0.40 higher in HSE06 (19 and 14% of G₀W₀'s gap). DD-PBE0's and HISS's differed from the RPA's by 2 and 5% of it (root mean squares), though their gaps are 17% wider. Those tests were made before the hydroxyl was searched at −1. With about twice the starts its energy stayed within 0.05 eV at 17 of 24 sites, fell at six, by up to 0.3 eV (about 25% of r²SCAN's gap), and rose at one, by 0.4. A site then also starts from the whole cell's other minima, which lowered about one in eight, by a median of 0.3 eV and up to 1.2. Others may be missed by as much. In cells eight times as large, 20 forms with two electrons trapped beside one H were relaxed again too. Five of the nine whose filled level lay over r²SCAN's conduction edge or within 0.3 eV of it gave them to the band, but none of 11 deeper ones. With their electrons kept, their levels moved by 0.05 eV (root mean square; 3% of r²SCAN's gap). With the hydroxyl, 13 r²SCAN levels differed in VASP by 0.02 eV (2% of the gap), and 11 lay on average 0.57 eV over the RPA's, HSE06's 0.36 over, DD-PBE0's 0.04 under and HISS's 0.06 over (19, 12, 1 and 2% of G₀W₀'s gap). The correction for images puts its whole charge at the H, which by a model of two point charges lowers its level by about 0.02 eV.", "lab_check": "We found no measured thermodynamic level or formation energy of this defect in an amorphous film, so those and their trends with composition are unchecked. r²SCAN and HSE06 make H a shallow donor in crystalline ZnO, In₂O₃ and β-Ga₂O₃, as H or muonium is observed to be, while DD-PBE0 and HISS put its (+1/−1) level 0.3 eV under β-Ga₂O₃'s conduction edge. In dense amorphous InGaZnO₄ each method makes the lowest H⁺ stabler than the lowest H⁻ up to the conduction edge, in all eight cells, and in HSE06 no neutral atom was stable at any of 58 sites, as measured carriers and muons imply. A hydroxyl beside two trapped electrons, which was searched after that check, is stabler than the cell's lowest H⁺ at the edge in one of them in DD-PBE0 and HISS, and in none in r²SCAN or HSE06. With no bar set, H⁻'s filled level there (at the 50 or so sites where it stood out from the valence band) was on average 27% shallower in HSE06 than a measured state that grows with H but may be OH's, and 3 to 6% deeper in HISS and DD-PBE0. Five of hydrogen's harmonic wavenumbers in crystalline ZnO and In₂O₃ were 5.3% from measured ones in r²SCAN (root mean square, with the stretches' anharmonicity taken out), which just misses our bar of 5%. HSE06's gap of amorphous InGaZnO₄ is 21% under measured ones, and DD-PBE0's and HISS's are 8 to 9% over.", "cell": {"atoms": "In24 Ga24 Zn24 O96", "side_Å": 12.8, "film's_density_g/cm³": 5.88}, "site": "cell 8, site 93, an O that was chosen at random, apart from its cell's others", "cell's_gap_eV": {"r²SCAN": 1.43, "HSE06": 2.55, "DD-PBE0": 3.5, "HISS": 3.5, "HSE06, relaxed": 2.6}, "calculated_static_permittivity_in_the_correction": 12.8, "charges": [{"charge": "+1", "starting_structures": "54, of which 8 went to another place or bonding", "hydrogen_is": "a hydroxyl", "hydrogen": [{"nearest_O_Å": 0.987, "next_O_Å": 2.0, "between_those_O_Å": 2.96, "nearest_O's_metals": "Zn at 2.01 Å (4 O), In at 2.28 Å (6 O), In at 2.30 Å (5 O)", "Bader_charge_e": 0.61}], "from_the_chosen_site_Å": 3.03, "film's_change": {"furthest_move": "O by 0.74 Å", "move_over_0.5_Å": "2 O", "bonds_made": "1 In–O"}, "atoms_within_3.5_Å_xyz": "H 0.00 0.00 0.00; O -0.51 0.76 -0.35; O 0.93 -1.31 1.19; Zn -2.21 -0.15 -0.93; O 1.47 -0.39 -2.07; In 1.10 1.73 -1.67; In -0.72 2.19 1.42; Zn -0.23 -0.91 2.76; Zn 0.60 -2.93 0.04; O 1.01 2.87 0.25; Ga 2.72 -0.85 1.22; O -2.72 -1.44 0.42; O -1.29 0.78 2.79; O -1.92 -1.23 -2.54; O 0.12 -2.90 -1.90", "H's_wavenumbers_cm⁻¹": [3356, 1053, 896], "formation_energy_eV": {"r²SCAN": -0.59, "HSE06": -0.4, "DD-PBE0": -0.01, "HISS": -0.05, "HSE06, relaxed": -0.36}, "of_which_the_images'_correction_in_r²SCAN_eV": 0.1, "a_lower_form_one_hop_away": {"hop": "the proton moves to another O", "barrier_in_r²SCAN_eV": 0.54, "formation_energy_eV": {"r²SCAN": -0.86, "HSE06": -0.62, "DD-PBE0": -0.22, "HISS": -0.23, "HSE06, relaxed": -0.58}}, "to_add_for_a_free_energy_eV": {"for its H, against 0.05 bar of H₂": {"100 °C": 0.45}}}, {"charge": "0", "searched_without": "any start from the hydroxyl beside trapped electrons, which with one electron may be a form too, and the lowest", "starting_structures": "3, of which 1 trapped their charge elsewhere in the film and 2 gave electrons to the conduction band", "no_form": "r²SCAN found none here, and the hybrids weren't tried."}, {"charge": "−1", "searched_as": "H⁻ on metal", "starting_structures": "45, of which 6 went to another place or bonding and 9 gave electrons to the conduction band", "hydrogen_is": "H on metal", "hydrogen": [{"nearest_O_Å": 2.461, "its_metals": "Zn at 1.79 Å (4 O), In at 1.86 Å (5 O)", "Bader_charge_e": -0.42}], "from_the_chosen_site_Å": 3.26, "film's_change": {"furthest_move": "Zn by 1.02 Å", "move_over_0.5_Å": "2 Zn and 3 O", "bonds_broken": "1 In–O and 3 Zn–O", "bonds_made": "1 Zn–O"}, "atoms_within_3.5_Å_xyz": "H 0.00 0.00 0.00; Zn -1.06 -0.21 -1.42; In -0.06 1.79 0.48; O -0.17 1.58 -1.88; Zn 0.71 -1.05 2.16; O -0.15 0.80 2.40; O -1.87 -1.75 -0.39; O 1.93 -1.68 0.74; O 1.87 2.48 -0.19; O -3.01 0.78 -0.97; In 1.92 1.57 -2.30; O -0.93 -1.28 -3.10", "H's_wavenumbers_cm⁻¹": [1366, 1111, 579], "highest_filled_Kohn–Sham_level_with_over_8%_on_H,_where_near_or_over_the_valence_edge_eV": {"r²SCAN": -1.13, "HSE06": -2.06, "DD-PBE0": -2.97, "HISS": -2.89, "HSE06, relaxed": -2.13}, "formation_energy_eV": {"r²SCAN": 1.39, "HSE06": 1.25, "DD-PBE0": 0.85, "HISS": 0.88, "HSE06, relaxed": 1.21}, "of_which_the_images'_correction_in_r²SCAN_eV": 0.05, "to_add_for_a_free_energy_eV": {"for its H, against 0.05 bar of H₂": {"100 °C": 0.3}}}, {"charge": "−1", "searched_as": "a hydroxyl beside two trapped electrons", "starting_structures": "96, of which 48 gave electrons to the conduction band, 16 went to another place or bonding and 1 trapped their charge elsewhere in the film", "hydrogen_is": "a hydroxyl", "hydrogen": [{"nearest_O_Å": 0.975, "next_O_Å": 2.13, "between_those_O_Å": 2.73, "nearest_O's_metals": "Zn at 2.07 Å (4 O), In at 2.22 Å (6 O), In at 2.29 Å (6 O)", "Bader_charge_e": 0.57}], "trapped_electrons": {"of_the_highest_filled_level": "Ga with 4 O has 19% (and gains 0.57 e), In with 5 O has 17% (and gains 0.48 e)", "closest_of_those_metals": "Ga–In at 2.76 Å, against 3.37 in the perfect film"}, "from_the_chosen_site_Å": 2.96, "film's_change": {"furthest_move": "O by 1.28 Å", "move_over_0.5_Å": "2 O and 2 Zn", "bonds_broken": "1 In–O and 2 Zn–O", "bonds_made": "1 In–O and 1 Zn–O"}, "atoms_within_3.5_Å_xyz": "H 0.00 0.00 0.00; O 0.60 -0.69 0.32; O -2.01 -0.54 -0.43; Zn -0.85 -2.13 0.01; Zn -1.37 0.61 -1.95; O -1.12 1.17 1.95; In 0.74 0.15 2.44; In 2.54 -0.23 -0.66; O -0.68 2.25 -1.19; O 2.47 0.86 1.32; Ga -2.71 0.36 1.24; Zn -1.21 2.70 0.67; O -0.71 -0.58 -3.21; O 2.34 2.15 -1.43", "H's_wavenumbers_cm⁻¹": [3582, 865, 828], "trapped_electrons'_Kohn–Sham_level_eV": {"r²SCAN": -0.01, "HSE06": -0.51, "DD-PBE0": -1.32, "HISS": -0.96, "HSE06, relaxed": -0.71}, "formation_energy_eV": {"r²SCAN": 1.45, "HSE06": 1.31, "DD-PBE0": 0.95, "HISS": 1.18, "HSE06, relaxed": 1.27}, "of_which_the_images'_correction_in_r²SCAN_eV": 0.08, "to_add_for_a_free_energy_eV": {"for its H, against 0.05 bar of H₂": {"100 °C": 0.44}}, "relaxed_at_+1,_in_r²SCAN_at_the_lower_cutoff": {"over_the_form_given_at_+1_eV": 0.19, "film's_furthest_atom_from_its_first_place_Å": 0.71}}], "level_(+1/−1)_from_the_conduction_edge_eV": {"r²SCAN": 0.99, "HSE06": 0.83, "DD-PBE0": 0.43, "HISS": 0.47, "HSE06, relaxed": 0.78}, "that_level_with_each_form_at_−1_eV": {"searched as H⁻ on metal": {"r²SCAN": 0.99, "HSE06": 0.83, "DD-PBE0": 0.43, "HISS": 0.47, "HSE06, relaxed": 0.78}, "searched as a hydroxyl beside two trapped electrons": {"r²SCAN": 1.02, "HSE06": 0.85, "DD-PBE0": 0.48, "HISS": 0.61, "HSE06, relaxed": 0.81}}, "that_level_with_the_lower_forms_one_hop_away_eV": {"r²SCAN": 1.13, "HSE06": 0.94, "DD-PBE0": 0.54, "HISS": 0.55, "HSE06, relaxed": 0.9}, "stable_charge_at_the_conduction_edge,_before_any_hop": {"r²SCAN": "+1", "HSE06": "+1", "DD-PBE0": "+1", "HISS": "+1", "HSE06, relaxed": "+1"}, "those_methods_agree_on_it": true, "notes": ["In the first form at −1, the film doesn't go back once the defect is undone, but in r²SCAN stays 0.40 eV over where it began.", "In the second form at −1, in r²SCAN, the highest filled level lies over the conduction edge or within 0.3 eV of it, so in a larger cell the band may take its electrons."], "note_on_the_runs": "A run of rough relaxations has up to four, with the time of all and the steps of the longest.", "run_times": ["rough r²SCAN relaxations of a search, in our DFT code, 32 runs (168 to 169 atoms): 61 to 588 s each on 8 vCPUs (AMD EPYC, Intel Xeon).", "relaxations with a learned potential, and not DFT, 2 runs (169 atoms): 7 to 15 s each on one shared H100.", "r²SCAN relaxation and single point, in our DFT code, 6 runs (168 to 169 atoms): 160 to 331 s each on 8 vCPUs (AMD EPYC, Intel Xeon).", "single points in HSE06, DD-PBE0, HISS, with the search for lower states, in our DFT code, 3 runs (168 to 169 atoms): 38 to 51 s each on one H200.", "HSE06 relaxation and single point, in our DFT code, 3 runs (168 to 169 atoms): 24 to 31 s each on one H200.", "r²SCAN force constants by finite differences, in our DFT code, 3 runs (169 atoms): 223 to 364 s each on 8 vCPUs (AMD EPYC).", "the molecule H₂ in each method, in our DFT code (2 atoms): 149 s on 8 vCPUs (AMD EPYC).", "rough r²SCAN relaxations of a search, in our DFT code, 27 runs (168 to 169 atoms): 128 to 1,788 s each on 4 vCPUs (AMD EPYC, Intel Xeon).", "single points in HSE06, DD-PBE0, HISS, with the search for lower states, in our DFT code (169 atoms): 63 s on one H100.", "HSE06 relaxation and single point, in our DFT code (169 atoms): 32 s on one H100.", "single points in r²SCAN, HSE06, DD-PBE0, HISS, with the search for lower states, in our DFT code (168 atoms): 112 s on one H200.", "single points in HSE06, with the search for lower states, in our DFT code (168 atoms): 37 s on one H200."]}